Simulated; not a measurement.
{"step": "SiH3CH3* → CH3* + SiH3*", "covered_by": "W*, 23 in the cell, or 18.5 a nm²", "face": "tetragonal WSi₂(112)", "about": "Part of a network of reactions for the thermal atomic layer deposition of WSi2 on itself. The slab was cut from the crystal at rev-vdW-DF2's lattice (a = 3.226, c = 7.858 Å), and is 8.4 Å thick, with its lowest 57% of atoms held and Si outermost. In rev-vdW-DF2 it had the lowest surface energy of 19 endings of 9 low-index faces that aren't polar, each in its smallest cell, at chemical potentials midway between those of the film's equilibria with its two neighbouring solids. In rev-vdW-DF2's tests of this slab with Cl, CO and an adatom, a finer k-mesh than the energies' moved an energy of adsorption by up to 0.005 eV (0.3%), a wider cell (where the site was the same) by 0.04 eV (2.4%), and more held layers by 0.09 eV (5.5%), where the percentages are of those energies' mean size. Its outer atoms shift off their symmetric places, in patterns that lie within 0.02 eV a cell of one another. The film is taken to be this form of the crystal, though it may grow in another, or be amorphous.", "method": "Plane-wave PAW DFT in our DFT code. rev-vdW-DF2 made the structures and vibrations, from starts that learned potentials proposed, and r²SCAN+rVV10, optB88-vdW and RPBE are single points on those structures. optB88-vdW is close kin to rev-vdW-DF2, so their agreement shows little. RPBE has no dispersion, so it binds large fragments too weakly, to the slab and to each other. A star marks what is adsorbed. Energies are electronic, with no zero-point energy unless they say so. PET-MAD ran with D3 dispersion. The slab is W24Si60, with its lowest 48 atoms held, in a cell of 1.24 nm² by 27.5 Å, with a dipole correction. Its k-mesh is 2×2 shifted for structures and 3×3 for energies, which are extrapolated from a Gaussian smearing of 0.2 eV. Each energy had a search for lower electronic states. rev-vdW-DF2's also tested for a magnet, and the other methods have spin only where it found one. In a bond or a structure the slab's atoms are marked (s) and the layer's (l), and z is from the slab's highest atom under the layer alone. Atoms count as bonded within 1.22 times the sum of their covalent radii plus 0.1 Å, and hollows of different stacking aren't told apart. Wavenumbers are with the slab held still, so by the reduced mass the stretch of a bond to one of its atoms is too low, by up to about half where that atom is much the lighter. The layer is held still too, so the stretch of a heavy atom's bond to one of its light atoms can be several times too low. The layer serves as the surface. Its atoms stay near their places in the lowest arrangement found in which all touch the slab, and none of the slab's moves by over about 1.8 Å. Each energy is taken against that layer alone. Whatever the equation names is added to the whole layer. Whether such a layer would form, or last at a process's temperature, isn't tested here. Each reactant and product is at its lowest found, in a cell of its own with the whole layer.", "the_layer_alone_in_rev-vdW-DF2": {"copies_by_their_bonds": {"W to 1 Si": 8, "W to 5 Si and 2 W": 5, "W to 2 Si": 4, "W to 3 Si and 1 W": 3, "W to 2 Si and 1 W": 2, "W to 5 Si and 1 W": 1}, "contacts_of_bonding_length_between_copies": {"W–W": 73}}, "search": "The learned potential PET-MAD began 36 scans and 80 guesses with the bonds half made, and refined the lowest. Another search began from a low pose of SiH3CH3* that DFT had relaxed. DFT tried only the lowest few paths, and a lower one may exist. Moves between sites are taken to be faster than the step.", "known_errors": ["Against 15 barriers of small molecules on Ru, Rh, Ir and NiAl, derived from measurements (three are those of functionals that match molecular beams, one of them RPBE), the mean absolute error was 0.41 eV (46% of the mean size) in rev-vdW-DF2, 0.50 (55%) in r²SCAN+rVV10, 0.35 (39%) in optB88-vdW and 0.16 (18%) in RPBE. On average rev-vdW-DF2 put the 7 from the gas 0.56 eV (77%) too low, the 5 splittings on the surface 0.29 eV (31%) too low and the 3 recombinations 0.28 eV (22%) too high. In rev-vdW-DF2, 29 differences between them of over 0.2 eV (0.87 on average) were 58% off, and 86% had the right sign. So rev-vdW-DF2 missed our pass mark (0.2 eV and 25%, with differences under 50% off and 85% right in sign). RPBE met it. Trends between faces are barely tested. No measured case had a halogen, a precursor or a large ligand, or was on Mo or a silicide.", "That check is of clean faces. Among spectators only two values were checked, water's binding among O on Ru and CO's barrier to burning among O on Rh (with 0.44 of a layer, against the measured 0.5), and the mean absolute error was 0.18 eV (20% of the mean size) in rev-vdW-DF2, 0.33 (37%) in r²SCAN+rVV10, 0.18 (21%) in optB88-vdW and 0.27 (30%) in RPBE. These are too few for a pass.", "A lower arrangement may exist. A fragment that is no step's reactant has seldom had such a start.", "Of 161 random states and tops on covered faces, a search twice as long from another seed found one lower by over 0.1 eV for 29 (18%), by 1.12 eV at most, and only a higher one for 25. It found one for 1 of the 2 that had none.", "In 14 random cases with no spin in the narrower cells, VASP's r²SCAN+rVV10 gave the saddles' heights over their two ends within 0.008 eV of this program's on average (1.0% of their mean size), and 0.04 eV at worst."], "outcome": "On the lowest proposed path DFT couldn't converge this step's saddle, so the barrier is only an estimate, which may be too high or too low. The top is no stationary point: DFT relaxed it with its reacting coordinates held where PET-MAD's path was highest, and with springs on any other bond within the adsorbate that was about to part. ", "top_above_the_reactants_eV": {"clean": {"rev-vdW-DF2": 1.21, "r²SCAN+rVV10": 1.19, "optB88-vdW": 1.32, "RPBE": 1.45}}, "top_above_the_free_molecule_eV": {"clean": {"rev-vdW-DF2": 0.9, "r²SCAN+rVV10": 0.87, "optB88-vdW": 0.95, "RPBE": 1.6}}, "reaction_energy_eV": {"covered": {"rev-vdW-DF2": -0.93, "r²SCAN+rVV10": -1.11, "optB88-vdW": -0.83, "RPBE": -0.71, "range": "0.40 eV, 45% of their mean size (0.28 eV without RPBE)", "signs": "agree"}}, "in_rev-vdW-DF2": {"apart": {"SiH3CH3*": "Si to 2 W; H to 1 W (×2)", "CH3*": "C to 2 W; H to 1 W", "SiH3*": "Si to 3 W; H to 1 W (×2)"}, "at_the_top": {"bonds_to_the_slab_Å": {"C1–W(l)": [2.4], "Si5–W(l)": [2.53, 2.57, 2.78], "H6–W(l)": [1.82], "H7–W(l)": [1.81]}, "own_bonds_Å": {"C1–H2": 1.12, "C1–H3": 1.1, "C1–H4": 1.1, "C1–Si5": 2.1, "Si5–H6": 1.78, "Si5–H7": 1.77, "Si5–H8": 1.5}, "bader_charge_e": -0.7, "bader_charges_e": {"C1": -0.68, "H2": 0.02, "H3": 0.04, "H4": 0.06, "Si5": 1.49, "H6": -0.47, "H7": -0.52, "H8": -0.63}, "work_function_eV": {"the_layer_alone": 4.53, "with_it": 4.25}, "wavenumbers_cm-1": "36i 140 156 214 267 324 364 396 548 630 650 695 771 823 1002 1233 1317 1403 1590 1634 2099 2712 2944 3035"}}, "notes": ["SiH3CH3* is bound differently on the clean face (no bond to the slab), so the two faces' values are of unlike states.", "Past the top further bonds part, to give CH3* + SiH* + 2 H*, so the path doesn't end at the equation's products."], "doubts": ["Some of these results are doubtful; see the notes after them."], "notes_on_the_results": {"doubts": ["In rev-vdW-DF2 3 of 5 starts of SiH3CH3* didn't stay as they were. The lowest of those became SiH2CH3* + H*, 0.19 eV above the given state, which may be short-lived.", "On PET-MAD 30 of 40 starts of SiH3CH3* broke up, so it may split as it lands. Its state is only the lowest that stayed whole.", "In rev-vdW-DF2 1 of 5 starts of SiH3* didn't stay as they were. The lowest of those became SiH* + 2 H*, 0.40 eV below the given state, which may be short-lived.", "The layer itself may not last. In rev-vdW-DF2 a structure of it in which a copy rose out of contact with the slab lay 0.14 eV lower, and was set aside."]}, "run_times": ["a search for a fragment's layers with the learned potential PET-MAD (112 atoms): 5,081 s on 16 vCPUs (AMD EPYC).", "anneals by molecular dynamics, and relaxations with a learned potential, and not DFT (107 atoms): 39 s on one shared H100.", "relaxations with a learned potential, and not DFT (107 atoms): 2 s on one shared H100.", "rev-vdW-DF2 relaxation of a slab in our DFT code, 5 runs (107 atoms): 163 to 256 s each on 16 vCPUs (AMD EPYC, Intel Xeon).", "rev-vdW-DF2 single point on a slab in our DFT code, with a search for lower electronic states, 4 runs (107 to 115 atoms): 27 to 530 s each on 16 vCPUs (AMD EPYC).", "a search for a fragment's poses with the learned potential PET-MAD (115 atoms): 857 s on 16 vCPUs (Intel Xeon).", "a search for a step's saddles with the learned potential PET-MAD, 2 runs (115 atoms): 5,516 to 6,146 s each on 16 vCPUs (AMD EPYC, Intel Xeon).", "rev-vdW-DF2 search for a saddle and its ends in our DFT code, with the learned potential PET-MAD choosing the steps, 2 runs (115 atoms): 4,612 to 6,818 s each on 16 vCPUs (Intel Xeon).", "r²SCAN+rVV10 single point on a slab in our DFT code, with a search for lower electronic states, 2 runs (107 to 115 atoms): 379 to 396 s each on 16 vCPUs (Intel Xeon).", "optB88-vdW single point on a slab in our DFT code, with a search for lower electronic states, 2 runs (107 to 115 atoms): 53 to 156 s each on 16 vCPUs (AMD EPYC, Intel Xeon).", "RPBE single point on a slab in our DFT code, with a search for lower electronic states, 2 runs (107 to 115 atoms): 47 to 77 s each on 16 vCPUs (AMD EPYC, Intel Xeon).", "rev-vdW-DF2 force constants of an adsorbate by finite differences in our DFT code, 2 runs (115 atoms): 374 to 621 s each on 16 vCPUs (AMD EPYC, Intel Xeon)."]}